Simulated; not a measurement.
{"formula": "Ga2Si2O7", "space_group": "P2_1/c", "property": "large polarons", "method": {"name": "r²SCAN, by Fröhlich's model and Feynman's solution of it, from the band masses, the Born charges and the vibrations at Γ", "program": "dft", "known_error": "In our tests on six simple semiconductors and halides, the electrons' coupling lay within 20% of the value that follows from measurements in five (listed by Devreese, arXiv:cond-mat/0004497) and was half of it in CuCl (whose measured phonon we took from memory), and holes, edges of d or f bands and compounds of Pb, Bi or Po weren't tested."}, "notes": ["Masses are in electron masses, at the polar phonons' energy from each band edge, and α is the Fröhlich coupling. The model leaves out short-range forces, which can trap a carrier whatever its α.", "Here k is in the reciprocal vectors of the cell that is given.", "The remaining notes are on the crystal's structure and ground state.", "The gap in r²SCAN is typically 20 to 30% too narrow, by our tests."], "caution": "The crystal's structure or ground state is in some doubt; see the notes after the results.", "structure": {"cell": {"a": 4.739, "b": 9.414, "c": 5.525, "beta": 102.29}, "sites": [["Ga", "4e", 0.3487, 0.1823, 0.6462], ["Si", "4e", 0.1519, 0.6014, 0.332], ["O", "2a", 0, 0, 0], ["O", "4e", 0.103, 0.2091, 0.3102], ["O", "4e", 0.2991, 0.5085, 0.1505], ["O", "4e", 0.4043, 0.7018, 0.5019]], "relaxed_in": "r²SCAN", "starting_structure": "a calculated one from the Alexandria database"}, "values": {"electron_frohlich_coupling": 1.84, "electron_polaron_binding_meV": 141, "electron_polaron_mass_m_e": 0.58, "hole_frohlich_coupling": null, "hole_polaron_binding_meV": null, "hole_polaron_mass_m_e": null, "mean_longitudinal_polar_phonon_meV": 75}, "ground_state": {"method": "r²SCAN", "program": "dft", "energy_above_hull_meV_per_atom": 32, "magnetic_order": "none"}, "notes_on_the_results": {"notes": ["ε∞ is 3.03 and ε₀ is 8.12, and 1/ε∞ − 1/ε₀, as a mean over directions, is 0.205. The longitudinal polar modes that screen most lie between 31 and 147 meV. One mean stands for them only roughly.", "Electrons, at Γ: the conductivity mass is 0.41, and α uses ⟨√m⟩² = 0.41. Summed over the polar modes, α is 1.84, and with a mean phonon of 75 meV the length √(ħ/2mω) is 11.2 Å. The polaron is bound by 141 meV, and its mass is 0.58.", "Holes, at a point near k = (0.44, 0.39, 0.24): the conductivity mass is 6.4, and α uses ⟨√m⟩² = 8.4, over 2 bands. Summed over the polar modes, α is 8.26, and with a mean phonon of 75 meV the length √(ħ/2mω) is 2.5 Å. The polaron is bound by 759 meV, and its mass is 680. With the band's anisotropy, the coupling is taken to add to the polaron's mass as α = 9.88 would in a round band. The bands' mixing, which is left out, would make the polaron heavier. By direction and band, the masses run from about 3.1 to 28 or more, so one mass stands for them only roughly. The polaron's binding and mass are unsure, since so strongly coupled a carrier may well trap itself and hop, which a large polaron's model doesn't describe. None of these numbers for the holes counts as a value, since in r²SCAN another valley at the zone-boundary point k = (0.5, 0, 0), or a flat stretch of the band, lies within 0.05 eV of their edge, and the model leaves that out.", "The remaining notes are on the crystal's structure and ground state.", "Learned potentials relaxed some other structures of this formula and put them higher, and DFT didn't calculate them, so one may still be lower."]}, "run_times": {"this_property": ["r²SCAN DFPT Γ-point phonons, permittivity and Born charges with their ground state (22 atoms, 40 k-points, 48-point k-mesh for the field's response in a reduced basis): 9.5 min on 16 vCPUs (AMD EPYC).", "r²SCAN single point with band energies, 2 runs (22 atoms, 40 k-points): 13 s (bands at 105 k-points) and 24 s (bands at 393 k-points) on 16 vCPUs (AMD EPYC).", "r²SCAN single point with band energies, 3 runs (22 atoms, 40 k-points): from 10 s (bands at 1 k-point) to 14 s (bands at 20 k-points) on 4 vCPUs (AMD EPYC), summing to 36 s.", "Together these used 2.7 vCPU-hours."]}}